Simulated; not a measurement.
{"material": "amorphous Ta₆₂Hf₃₈ oxide", "family": "optical oxide films and glasses", "design": {"base": "Ta", "second": "Hf", "second_percent": 38, "third": null, "third_percent": 0, "fourth": null, "fourth_percent": 0}, "nominal_atomic_percent": {"Hf": 11.48, "O": 69.79, "Ta": 18.73}, "method": "One cell of this glass, which learned potentials quenched from the melt and DFT then relaxed. One cell's values scatter about the glass's. Springs kept the hot anions from pairing. So fast a quench leaves more disorder than a real glass has, and the composition may really crystallise or unmix. VASP then calculated the cells in r²SCAN+rVV10 at one k-point, without spin. A cell counts as relaxed if no force is over 0.15 eV/Å. A learned potential proposes how the ions follow a strain or a field, and directions in which it slides are pinned. That can leave one cell's modulus a fifth too high. The moduli are Voigt's averages, an upper bound. Neighbours are counted within 1.32 times the cation's usual distance to its three nearest anions, and their means are over the cations. The mean bond length averages each kind of bond's median. The formation energy is from the elements' crystals and molecules, whose runs had their own cutoff and k-meshes, with no correction. The electrons' responses are plain r²SCAN's. The spectrum is of independent electrons on a finer mesh, with the empty bands raised by HSE06's shift. Tauc's line is fitted where α is 30,000 to 200,000 per cm, and no gap is given where it ends well below the cells' lowest transitions. The index is at 633 nm, from ε∞ in a finite field, with that spectrum's dispersion.", "check_against_measurements": {"summary": "Against measurements on dense films and bulk glasses of oxides and oxynitrides, this method's mean error, and its root-mean-square error in a change, were: density 1% low and 5% (45 cases); Young's modulus 18% low and 21% (29 cases); index 1% high and 3% (34 cases); dielectric constant κ 3% low and 37% (76 cases); Tauc gap 13% low and 23% (31 cases, and 1 with no value). Over amorphous materials of all sorts, they were 1% high and 2% for 50 bond lengths, and 1% high and 13% for 53 coordination numbers. No formation energy or thermal conductivity was compared.", "properties": {"density": {"bar": "met", "least_change_taken_as_resolved": "12%"}, "Young's modulus": {"bar": "missed, with an error in a change of 21% (23% among films), against a bar of 11% and 64% for predicting no change", "least_change_taken_as_resolved": "26%"}, "refractive index": {"bar": "missed, with an error in a change of 4.1% among films, against a bar of 3.5% and 19% for predicting no change", "least_change_taken_as_resolved": "7%"}, "dielectric constant κ": {"bar": "missed, with an error in a change of 37% (45% among films), against a bar of 15% and 90% for predicting no change", "least_change_taken_as_resolved": "57%"}, "Tauc gap": {"bar": "missed, with an error in a change of 23%, against a bar of 9% and 39% for predicting no change", "least_change_taken_as_resolved": "26%"}, "mean bond length": {"bar": "missed, with an error in a change of 2.7% among films, against a bar of 2% and 22% for predicting no change", "least_change_taken_as_resolved": "4%"}, "mean coordination number": {"bar": "missed, with an error in a change of 13% (15% among films), against a bar of 10% and 69% for predicting no change", "least_change_taken_as_resolved": "17%"}}}, "atoms_in_the_cell": {"Hf": 11, "O": 67, "Ta": 18}, "density_g_per_cm3": 7.583, "youngs_modulus_gpa": 99.633, "mean_coordination": 5.724, "mean_bond_length_angstrom": 2.009, "formation_energy_ev_per_atom": -3.24, "static_dielectric_constant": 14.323, "refractive_index": 2.021, "tauc_gap_ev": 4.651, "bulk_modulus_gpa": 76.697, "shear_modulus_gpa": 38.813, "electronic_dielectric_constant": 3.94, "hse06_gap_between_levels_at_gamma_ev": 4.605, "failures": [], "structure_from_the_learned_potential": {"cubic_cell_side_angstrom": 11.193, "positions_angstrom": {"Hf": [[8.246, 7.156, 9.075], [6.799, 5.275, 3.807], [7.411, 1.395, 6.695], [3.931, 7.094, 2.165], [0.617, 2.735, 10.836], [8.258, 10.662, 1.666], [1.697, 10.664, 10.722], [3.134, 9.029, 7.77], [9.913, 4.615, 2.273], [4.936, 9.434, 10.591], [1.176, 0.681, 7.602]], "O": [[5.38, 6.781, 3.611], [8.693, 3.456, 1.11], [1.212, 8.68, 4.254], [6.241, 7.558, 9.626], [9.788, 3.196, 9.861], [9.165, 1.29, 5.638], [1.686, 10.54, 5.876], [7.37, 1.985, 10.119], [8.097, 5.473, 10.149], [5.623, 2.667, 7.193], [0.559, 1.964, 4.313], [7.943, 4.788, 5.431], [9.217, 7.974, 7.282], [5.473, 5.371, 5.73], [4.809, 7.948, 0.696], [4.369, 2.157, 9.924], [8.394, 7.144, 4.762], [0.937, 0.887, 0.757], [6.189, 8.227, 5.651], [0.852, 9.046, 0.274], [11.163, 2.309, 7.171], [9.396, 3.319, 3.774], [8.929, 0.526, 8.21], [10.656, 6.152, 1.128], [4.413, 10.465, 8.699], [0.253, 5.144, 3.595], [9.156, 0.123, 11.124], [1.397, 8.11, 7.197], [6.885, 0.864, 2.23], [6.689, 10.397, 11.115], [11.173, 2.939, 1.654], [4.388, 2.293, 1.859], [10.398, 4.437, 6.158], [3.59, 8.121, 9.532], [3.912, 5.39, 10.461], [3.711, 8.975, 5.77], [1.828, 10.23, 8.756], [0.882, 4.044, 9.143], [6.441, 0.521, 8.27], [2.92, 6.392, 4.74], [8.221, 5.614, 2.57], [5.667, 4.985, 8.533], [9.291, 8.878, 1.454], [1.592, 11.061, 3.069], [8.122, 9.445, 9.003], [9.893, 7.75, 10.063], [10.952, 7.022, 5.44], [4.15, 7.005, 7.383], [6.085, 3.505, 3.456], [3.034, 1.324, 7.38], [6.041, 3.962, 0.203], [4.179, 0.388, 3.972], [3.686, 8.902, 3.168], [9.661, 9.46, 5.328], [7.395, 9.556, 3.216], [9.912, 5.723, 8.135], [1.883, 7.006, 2.264], [7.599, 6.14, 7.387], [9.852, 0.328, 2.614], [0.976, 1.207, 9.55], [6.415, 1.392, 5.002], [4.032, 5.079, 1.893], [10.914, 10.326, 7.328], [8.124, 3.248, 7.456], [7.555, 10.373, 6.261], [2.336, 3.376, 0.202], [3.514, 10.521, 0.149]], "Ta": [[9.287, 6.101, 6.22], [9.044, 9.947, 7.386], [10.279, 2.68, 5.232], [6.595, 4.411, 7.021], [7.784, 3.731, 10.786], [1.239, 6.655, 3.965], [4.704, 6.485, 9.271], [10.512, 3.892, 8.257], [4.638, 1.312, 8.382], [0.28, 1.175, 2.547], [4.142, 3.723, 0.632], [2.914, 10.225, 4.184], [4.613, 7.187, 5.48], [5.615, 1.664, 3.291], [0.345, 8.954, 5.941], [7.828, 0.195, 9.831], [7.784, 8.927, 4.859], [10.564, 7.915, 0.539]]}}, "structure_relaxed_by_dft": {"cubic_cell_side_angstrom": 11.128, "positions_angstrom": {"Hf": [[8.176, 7.201, 9.024], [6.813, 5.279, 3.814], [7.368, 1.457, 6.706], [3.92, 6.984, 2.071], [0.532, 2.67, 10.774], [8.241, 10.542, 1.682], [1.718, 10.578, 10.645], [3.1, 8.991, 7.65], [9.832, 4.578, 2.231], [4.927, 9.379, 10.465], [1.197, 0.702, 7.534]], "O": [[5.317, 6.72, 3.592], [8.547, 3.44, 1.122], [1.244, 8.608, 4.188], [6.212, 7.674, 9.497], [9.701, 3.18, 9.852], [9.102, 1.318, 5.639], [1.767, 10.447, 5.845], [7.276, 1.968, 10.11], [8.052, 5.52, 10.104], [5.607, 2.712, 7.307], [0.567, 1.965, 4.288], [7.912, 4.742, 5.466], [9.208, 7.989, 7.221], [5.438, 5.281, 5.725], [4.711, 7.555, 0.358], [4.294, 2.147, 9.965], [8.329, 7.086, 4.718], [0.863, 0.814, 0.733], [6.162, 8.127, 5.682], [0.904, 8.952, 0.262], [11.099, 2.315, 7.129], [9.283, 3.312, 3.754], [8.893, 0.578, 8.181], [10.645, 6.022, 1.027], [4.41, 10.391, 8.674], [0.225, 5.087, 3.576], [9.14, 0.129, 11.105], [1.372, 8.058, 7.141], [6.938, 0.86, 2.272], [6.669, 10.3, 11.079], [11.018, 2.868, 1.642], [4.388, 2.218, 1.842], [10.375, 4.443, 6.127], [3.447, 8.131, 9.448], [3.726, 5.219, 10.326], [3.71, 8.869, 5.63], [1.832, 10.19, 8.666], [0.849, 3.995, 9.122], [6.408, 0.51, 8.247], [2.884, 6.284, 4.776], [8.189, 5.641, 2.528], [5.662, 5.113, 8.577], [9.293, 8.766, 1.498], [1.63, 11.006, 3.047], [8.109, 9.443, 8.937], [9.851, 7.763, 9.995], [10.885, 7.006, 5.371], [4.15, 6.996, 7.41], [6.107, 3.532, 3.365], [3.07, 1.341, 7.336], [5.953, 4.005, 0.141], [4.244, 0.339, 3.94], [3.695, 8.856, 2.942], [9.591, 9.427, 5.253], [7.273, 9.44, 3.168], [9.864, 5.723, 8.088], [1.891, 6.913, 2.223], [7.567, 6.194, 7.336], [9.8, 0.239, 2.685], [0.97, 1.178, 9.478], [6.341, 1.524, 5.048], [3.971, 4.993, 1.859], [10.869, 10.336, 7.206], [8.114, 3.297, 7.548], [7.486, 10.361, 6.193], [2.243, 3.277, 0.29], [3.526, 10.406, 0.194]], "Ta": [[9.26, 6.09, 6.19], [8.994, 9.96, 7.3], [10.223, 2.699, 5.19], [6.559, 4.474, 7.09], [7.708, 3.754, 10.701], [1.243, 6.585, 3.936], [4.602, 6.533, 9.431], [10.411, 3.876, 8.217], [4.623, 1.334, 8.396], [0.268, 1.131, 2.538], [4.068, 3.626, 0.583], [2.969, 10.119, 4.082], [4.581, 7.072, 5.507], [5.633, 1.687, 3.263], [0.349, 8.926, 5.869], [7.809, 0.202, 9.811], [7.7, 8.868, 4.828], [10.552, 7.822, 0.53]]}}, "run_times": ["melt and quench on the learned potential PET-MAD-S 1.6 (with VASP's single points, to correct its pressure), 6 runs (96 atoms): 3,017 to 8,851 s each on 4 vCPUs (AMD EPYC, Intel Xeon).", "r²SCAN+rVV10 relaxation in VASP, 6 runs (96 atoms): 338 to 1,571 s each on 16 vCPUs (AMD EPYC, Intel Xeon).", "r²SCAN response to a field in VASP, 4 runs (96 atoms): 864 to 2,220 s each on 16 vCPUs (AMD EPYC, Intel Xeon).", "r²SCAN+rVV10 force constants in VASP, 4 runs (96 atoms): 497 to 602 s each on 16 vCPUs (AMD EPYC, Intel Xeon).", "r²SCAN+rVV10 elastic constants in VASP, 6 runs (96 atoms): 756 to 1,607 s each on 16 vCPUs (AMD EPYC, Intel Xeon).", "HSE06 levels in VASP, 4 runs (96 atoms): 157 to 343 s each on 16 vCPUs (AMD EPYC, Intel Xeon).", "r²SCAN optical spectrum in VASP, 4 runs (96 atoms): 509 to 710 s each on 16 vCPUs (AMD EPYC, Intel Xeon).", "r²SCAN response to a field in VASP (again, by damped steps, as the Born charges had missed their sum rule) (96 atoms): 2,935 s on 16 vCPUs (AMD EPYC)."]}